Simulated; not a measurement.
{"formula": "LaCu2Zn10", "space_group": "Fmmm", "property": "Bader charges", "method": {"name": "r²SCAN, with Bader's analysis of the density", "program": "our DFT code", "known_error": "In our tests on over 100 crystals, our DFT code's and VASP's mean charges of an element differed by 0.01 e in the median, and by about 0.3 e at most, in perchlorates, where our DFT code's match a calculation with all the electrons."}, "notes": ["Sites are numbered by element in the order of the structure's list, and are given only where an element's atoms differ by 0.05 e or more.", "A Bader charge is not an oxidation state: in a salt it's usually smaller, and in an alloy it also counts how the atoms share the space.", "Our own script averages the atoms' charges, and gives any maximum of the density on a bond between two like atoms of a non-metal or metalloid to those atoms.", "Electrons between the atoms, as in an electride, count as an atom's unless the density has a maximum there."], "structure": {"cell": {"a": 4.956, "b": 12.702, "c": 12.616}, "sites": [["La", "4a", 0, 0, 0], ["Cu", "8e", 0.25, 0.25, 0], ["Zn", "8d", 0.25, 0, 0.25], ["Zn", "16m", 0, 0.1174, 0.3892], ["Zn", "16m", 0, 0.1805, 0.1739]], "relaxed_in": "r²SCAN", "starting_structure": "a calculated one from the Alexandria database"}, "values": {"mean_charges_e": {"La": 1.37, "Cu": -0.27, "Zn": -0.08}, "charges_of_unlike_sites_e": {"Zn1": -0.16, "Zn2": -0.12, "Zn3": -0.01}, "mean_basin_volumes_Å3": {"La": 21.5, "Cu": 13.6, "Zn": 15.0}}, "ground_state": {"method": "r²SCAN", "program": "our DFT code", "energy_above_hull_meV_per_atom": 60, "magnetic_order": "none"}, "run_times": {"this_property": ["Our DFT code, r²SCAN single point with Bader charges (13 atoms, 500 k-points): 26 s on 16 vCPUs (Intel Xeon)."]}}